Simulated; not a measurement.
{"formula": "K2Ag2CaCl6", "space_group": "C2/m", "property": "electric field gradients and quadrupole couplings", "method": {"name": "r²SCAN+rVV10", "program": "dft", "known_error": "In our tests on 74 crystals, 83 quadrupole couplings of various elements lay typically 10% from the measured ones, and within 25% four times in five, though small ones can be far off."}, "notes": ["The gradients are for atoms at rest. Vzz is the tensor's principal value of largest size. A coupling is the size of eQVzz/h, for the isotope's tabulated quadrupole moment Q (Stone, IAEA, INDC(NDS)-0833, 2021). A site's number counts its element's sites in the structure's order.", "The remaining notes are on the crystal's structure and ground state.", "r²SCAN+rVV10 puts Cu's and Ag's filled d levels too high, so such a compound's gap is typically 1 to 2 eV too narrow, and can close."], "caution": "Some of these results are doubtful; see the notes after them.", "values": {"sites": {"K": {"Vzz_1e21_V_per_m2": -0.56, "asymmetry": 0.43, "isotope": "39K", "quadrupole_coupling_size_MHz": 0.816, "highest_NQR_line_MHz": 0.42}, "Ag": {"Vzz_1e21_V_per_m2": 13.1, "asymmetry": 0.62}, "Ca": {"Vzz_1e21_V_per_m2": 1.15, "asymmetry": 0.88, "isotope": "43Ca", "quadrupole_coupling_size_MHz": 1.13, "highest_NQR_line_MHz": 0.223}, "Cl1": {"Vzz_1e21_V_per_m2": 9.64, "asymmetry": 0.12, "Vzz_axis": "towards a neighbouring Ag", "isotope": "35Cl", "quadrupole_coupling_size_MHz": 19.0, "highest_NQR_line_MHz": 9.55}, "Cl2": {"Vzz_1e21_V_per_m2": 5.67, "asymmetry": 0.76, "Vzz_axis": "towards a neighbouring Ag", "isotope": "35Cl", "quadrupole_coupling_size_MHz": 11.2, "highest_NQR_line_MHz": 6.12}}}, "structure": {"cell": {"a": 13.6, "b": 7.286, "c": 7.022, "beta": 118.81}, "sites": [["K", "4i", 0.2426, 0, 0.6765], ["Ag", "4i", 0.423, 0, 0.2773], ["Ca", "2a", 0, 0, 0], ["Cl", "4i", 0.218, 0, 0.0887], ["Cl", "8j", 0.0671, 0.2542, 0.3214]], "relaxed_in": "r²SCAN+rVV10", "starting_structure": "a calculated one from the Alexandria database"}, "ground_state": {"method": "r²SCAN+rVV10", "program": "dft", "energy_above_hull_meV_per_atom": 69, "magnetic_order": "none"}, "notes_on_the_results": {"notes": ["By Löwdin's projections, Cl1's p orbital along the axis of Vzz holds 1.78 electrons, and the two across it 1.93 each on average; Cl2's p orbital along the axis of Vzz holds 1.83 electrons, and the two across it 1.91 each on average. These counts move charge from anions to cations, so they compare only between sites with like neighbours, and to about 0.03 electron. In our tests an imbalance of under 0.2 electron followed the gradient poorly.", "Where the asymmetry is near 1, Vzz's sign and axis say little."]}, "run_times": {"this_property": ["r²SCAN+rVV10 single point with electric field gradients (11 atoms, 128 k-points): 10 s on 16 vCPUs (Intel Xeon).", "r²SCAN+rVV10 single point (11 atoms, 128 k-points): 16 s on 16 vCPUs (Intel Xeon).", "Together these used 6.9 vCPU-minutes."]}}